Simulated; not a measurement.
{"formula": "K2Li14Zr3O14", "space_group": "Immm", "property": "lattice thermal conductivity", "of": {"temperature_K": 600}, "method": {"name": "the phonons' Boltzmann equation with three-phonon, four-phonon and isotope scattering, and wave-like tunnelling between branches, on forces from r²SCAN", "program": "The DFT code, phono3py 4.13 and FourPhonon 1.3, with our own scripts for the force constants", "known_error": "In our tests near 300 K, some in PBEsol, crystals that were too anharmonic for this method or had imaginary modes came out at 0.3 to 4 times the measured value."}, "notes": ["An element's sites are numbered in the order in which the structure lists them.", "Wavevectors q are in the reciprocal axes of the conventional cell.", "The remaining notes are on the crystal's structure and ground state.", "The gap in r²SCAN is typically 20 to 30% too narrow, by our tests."], "caution": "Some of these results are doubtful; see the notes after them.", "values": {"conductivity_W_per_m_K": null}, "structure": {"cell": {"a": 7.25, "b": 7.773, "c": 12.468}, "sites": [["K", "4e", 0.2623, 0, 0], ["Li", "4g", 0, 0.3458, 0], ["Li", "8l", 0, 0.3581, 0.2706], ["Li", "16o", 0.2274, 0.3411, 0.1354], ["Zr", "2c", 0.5, 0.5, 0], ["Zr", "4i", 0, 0, 0.2277], ["O", "4f", 0.2121, 0.5, 0], ["O", "8l", 0, 0.1799, 0.3721], ["O", "8l", 0, 0.2093, 0.129], ["O", "8m", 0.2863, 0, 0.2453]], "relaxed_in": "r²SCAN", "starting_structure": "a measured one from the Crystallography Open Database"}, "ground_state": {"method": "r²SCAN", "program": "dft", "energy_above_hull_meV_per_atom": 0, "magnetic_order": "none"}, "notes_on_the_results": {"notes": ["The conductivity isn't settled, since at 600 K the calculated widths of its phonons are on average 9.1% of their frequencies, and we trust this perturbation theory only up to 8%. The fitted force constants give no imaginary phonon.", "The solution itself came to 1.86 W/(m K), as a mean over directions. That and the figures below may be far off, and count as no values. In our tests, crystals that were too anharmonic mostly came out at 0.4 to 0.9 times their measured conductivities, but CuI at 4 times. The force constants were fitted to the forces in 44 randomly displaced supercells, with Born charges found by perturbation theory with r²SCAN.", "By direction, the solution came to 1.98 W/(m K) along a, 1.85 along b and 1.77 along c.", "The heat capacity is 3.57 MJ/(m³ K). In displacements as large as classical thermal motion's, the cubic forces are 25% of the harmonic ones. The strongest bonds set that figure, which says little of a loosely held atom. Over all the modes, most of which carry little heat, the phonons' widths are on average 9.1% of their frequencies. Four-phonon collisions make 17% of the scattering of those that carry the heat.", "Half of the heat is carried by phonons below 61 cm⁻¹, and nine tenths below 311, in a spectrum that reaches 777. Half is carried by free paths of over 10 nm, in modes that hold 0.22% of the heat capacity. Half is carried by phonons that are faster than 3.5 km/s, and half by those that live longer than 2.4 ps. These medians follow whichever modes still carry the heat, so more scattering can raise them.", "By frequency, in steps of 50 cm⁻¹ from zero, the shares of the heat are 31, 41, 9, 4, 2, 2, 2, 2 and 2%, with 5% above 450. By branch, counted from the lowest at each wavevector, the first 6 carry 13, 37, 8, 13, 1 and 2%, and the other 93 together 26%.", "These are the 8 modes with the largest shares of the heat on this mesh of 150 wavevectors, each with its number of equivalent wavevectors, its frequency, speed and lifetime, and their joint share: branch 2 at q = (1/5, 0, 0), ×2, 42 cm⁻¹, 4.3 km/s, 14 ps, 9.0%; branch 2 at q = (0, 0, 1/3), ×2, 40 cm⁻¹, 4.2 km/s, 15 ps, 8.7%; branch 4 at q = (0, 0, 1/3), ×2, 62 cm⁻¹, 6.6 km/s, 5.1 ps, 7.2%; branch 2 at q = (0, 1/5, 1/3), ×4, 50 cm⁻¹, 3.7 km/s, 6.6 ps, 5.0%; branch 2 at q = (1/5, 1/5, 0), ×4, 51 cm⁻¹, 3.6 km/s, 5.8 ps, 4.1%; branch 1 at q = (1/5, 1/5, 0), ×4, 51 cm⁻¹, 3.5 km/s, 5.1 ps, 3.6%; branch 3 at q = (0, 1/5, 0), ×2, 56 cm⁻¹, 6.0 km/s, 3.1 ps, 3.4%; branch 4 at q = (0, 1/5, 1/3), ×4, 77 cm⁻¹, 5.0 km/s, 2.5 ps, 3.4%. The modes nearest Γ also stand for the longer waves that the mesh misses, so their shares, and those of the lowest frequencies, depend on the mesh. The four-phonon rates are sampled at random, so the lifetime and share of a mode that is scattered mostly that way can be far off.", "It would be 14% higher without four-phonon scattering, the same with one isotope of each element, and the same by relaxation times, which treat every collision as resisting the flow. Tunnelling between modes gives 52% of it, or 0.97 W/(m K), which is left out of the shares of the heat above. Our own correction for the longest sound waves, which phono3py's mesh samples poorly, gives 11% of the conductivity. In grains of 100 nm, whose walls scatter every phonon, it is 1.71 W/(m K), or 92% as much. That includes 0.97 W/(m K) of tunnelling, which was calculated again with the walls' scattering added to the modes' widths. Of the heat in those grains, tunnelling aside, half is carried below 67 cm⁻¹ and nine tenths below 361, and the lowest three branches carry 53%. With tunnelling, the conductivity within such a grain is 1.82 W/(m K) along a, 1.75 along b and 1.54 along c. Tunnelling isn't calculated again for the mean values without four-phonon scattering and with one isotope of each element, but is held at 0.97 W/(m K).", "By the fitted force constants, the lowest optical mode at Γ is 48 cm⁻¹, moving the atoms mostly along b, with 73% of its kinetic energy on K, 14% on Li (13% on Li3) and 13% on O; and the lowest mode of the waves that double the cell, at q = (1/2, 0, 1/2), is 56 cm⁻¹, moving the atoms mostly along b, with 72% of its kinetic energy on K, 12% on O and 12% on Li. A mode can be low because its atoms are heavy, so these shares needn't show which atom is held most loosely.", "At 600 K its phonons are strongly damped. Heat then also shifts their frequencies, which is left out, and can change the value by a third or more.", "A separate calculation of its harmonic spectrum, by frozen waves, found no imaginary mode at its own wavevectors."]}, "run_times": {"this_property": ["Drawing of randomly displaced supercells: 3 s on 4 vCPUs (AMD EPYC).", "r²SCAN single point, 46 runs: from 7 s (132 atoms, 2 k-points) to 39 s (165 atoms, 9 k-points) on 16 vCPUs (AMD EPYC), summing to 9.7 min.", "r²SCAN single point, 2 runs (99 atoms, 2 k-points): 14 to 15 s each on 4 vCPUs (AMD EPYC).", "r²SCAN DFPT permittivity and Born charges with their ground state (33 atoms, 32 k-points, further k-points of its own for the field's response): 18 s on 16 vCPUs (AMD EPYC).", "phono3py and FourPhonon, phonon Boltzmann transport with three-phonon scattering and randomly sampled four-phonon processes, after a fit of force constants to given forces (33 atoms, 150 three-phonon q-points): 9.7 min on 16 vCPUs (Intel Xeon).", "Together these used 5.3 vCPU-hours."]}}